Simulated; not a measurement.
{"formula": "Ba3(BO3)2", "space_group": "Pnnm", "property": "effective masses", "method": {"name": "r²SCAN without spin–orbit coupling or phonons, as the bare bands' conductivity masses, averaged over each edge's carriers at 300 K", "program": "The DFT code and BoltzTraP2 26.3.1", "known_error": "In our tests against HSE06 with spin–orbit coupling, r²SCAN's mean masses were 8% off for the electrons of 12 semiconductors and 13% off for the holes of nine, which were mostly too light."}, "notes": ["A carrier's mass is the harmonic mean over directions.", "The distance to the next band is the least at one k-point, among the states within 0.1 eV of the edge.", "The remaining notes are on the crystal's structure and ground state.", "The gap in r²SCAN is typically 20 to 30% too narrow, by our tests."], "caution": "The crystal's structure or ground state is in some doubt; see the notes after the results.", "structure": {"cell": {"a": 5.157, "b": 7.095, "c": 10.273}, "sites": [["Ba", "2a", 0, 0, 0], ["Ba", "4f", 0, 0.5, 0.1887], ["B", "4g", 0.4762, 0.2661, 0], ["O", "4g", 0.2648, 0.6849, 0], ["O", "8h", 0.1534, 0.7327, 0.3831]], "relaxed_in": "r²SCAN", "starting_structure": "a calculated one from the Materials Project"}, "values": {"electron_mass_mₑ": 0.66, "electron_masses_by_direction_mₑ": {"along c": 0.55, "along a": 0.67, "along b": 0.79}, "electron_density_of_states_mass_mₑ": 0.64, "effective_density_of_conduction_states_at_300_K_per_cm3": 1.3e+19, "conduction_bottom_at": "Γ", "distance_to_the_next_conduction_band_eV": 0.06, "hole_mass_mₑ": 2.7, "hole_masses_by_direction_mₑ": {"along c": 1.6, "along a": 3.3, "along b": 5.2}, "hole_density_of_states_mass_mₑ": 2.8, "effective_density_of_valence_states_at_300_K_per_cm3": 1.2e+20, "valence_top_at": "Γ", "distance_to_the_next_valence_band_eV": 0.08}, "ground_state": {"method": "r²SCAN", "program": "dft", "energy_above_hull_meV_per_atom": 71, "magnetic_order": "none"}, "notes_on_the_results": {"notes": ["The remaining notes are on the crystal's structure and ground state.", "The crystal lies 71 meV per atom above another structure of this formula, one from our own calculations in space group C2/c."]}, "run_times": {"this_property": ["r²SCAN single point with band energies, 5 runs (22 atoms, 36 k-points): from 8 s (bands at 143 k-points) to 32 s (bands at 320 k-points) on 16 vCPUs, summing to 1.7 min.", "BoltzTraP2, band interpolation and Boltzmann transport (22 atoms, 6 bands, 283 irreducible k-points): 3 s on 4 vCPUs (AMD EPYC).", "Together these used 27 vCPU-minutes."]}}